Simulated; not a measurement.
{"material": "amorphous C₈₁H₁₉ at 2.298 g/cm³", "family": "covalent amorphous films", "design": {"base": "C", "second": "H", "second_percent": 19, "third": null, "third_percent": 0, "fourth": null, "fourth_percent": 0, "packing": 75}, "nominal_atomic_percent": {"C": 81.0, "H": 19.0}, "method": "One cell of this glass, which learned potentials quenched from the melt and DFT then relaxed. One cell's values scatter about the glass's. Springs hindered gas molecules from forming while it was hot, and where there is Si they also hinder any O from bonding to C or H. The density is an input. So fast a quench leaves far more dangling bonds than a real film has, and the composition may really crystallise or unmix. VASP then calculated the cells in r²SCAN+rVV10 at one k-point, without spin. A learned potential proposes how the ions follow a strain or a field, and directions in which it slides are pinned. That can leave one cell's modulus a fifth too high. The moduli are Voigt's averages, an upper bound. Neighbours are counted within 0.4 Å of the sum of their covalent radii but not across four-membered rings, and their means are over the atoms other than hydrogen. The mean bond length averages each kind of bond's median, and leaves out bonds to hydrogen. The formation energy is from the elements' crystals and molecules, with no correction. The electrons' responses are plain r²SCAN's. The spectrum is of independent electrons on a finer mesh, with the empty bands raised by HSE06's shift. The index is at 633 nm, from ε∞ in a finite field, with that spectrum's dispersion.", "check_against_measurements": {"summary": "Against measurements on deposited films, at their measured densities, this method's mean error, and its root-mean-square error in a change, were: Young's modulus 15% high and 31% (9 cases, and 4 with no value); index 31% high and 76% (10 cases, and 7 with no value); dielectric constant κ 4% low and 23% (13 cases, and 1 with no value). Over amorphous materials of all sorts, they were 1% high and 2% for 50 bond lengths, and 1% high and 13% for 53 coordination numbers. The index did no better than predicting no change. No formation energy or thermal conductivity was compared.", "properties": {"Young's modulus": {"bar": "missed, with an error in a change of 31%, against a bar of 22% and 143% for predicting no change", "least_change_taken_as_resolved": "37%"}, "dielectric constant κ": {"bar": "missed, with an error in a change of 23%, against a bar of 15% and 40% for predicting no change", "least_change_taken_as_resolved": "27%"}, "mean bond length": {"bar": "missed, with an error in a change of 2.7% among films, against a bar of 2% and 22% for predicting no change", "least_change_taken_as_resolved": "4%"}, "mean coordination number": {"bar": "missed, with an error in a change of 13% (15% among films), against a bar of 10% and 69% for predicting no change", "least_change_taken_as_resolved": "17%"}}, "failed": {"refractive index": "an error in a change of 76%, against a bar of 3.5% and 18% for predicting no change"}}, "atoms_in_the_cell": {"C": 94, "H": 22}, "density_g_per_cm3": 2.298, "youngs_modulus_gpa": 254.604, "mean_coordination": 3.213, "mean_bond_length_angstrom": 1.444, "formation_energy_ev_per_atom": 0.437, "pressure_gpa": 9.707, "bulk_modulus_gpa": 188.387, "shear_modulus_gpa": 99.864, "hse06_gap_between_levels_at_gamma_ev": 0.384, "failures": ["It gave no response to a field. The electrons didn't reach self-consistency."], "structure_from_the_learned_potential": {"cubic_cell_side_angstrom": 9.405, "positions_angstrom": {"C": [[4.022, 1.484, 4.655], [3.999, 0.972, 6.964], [2.099, 1.175, 3.361], [0.476, 2.29, 0.403], [0.777, 1.104, 9.136], [2.159, 0.905, 9.255], [1.324, 1.696, 4.442], [4.847, 6.37, 3.95], [9.33, 1.722, 4.339], [0.237, 3.986, 2.62], [2.942, 4.892, 6.669], [1.593, 4.836, 8.664], [3.723, 4.752, 1.711], [2.79, 4.603, 3.854], [1.678, 4.55, 4.596], [7.94, 7.465, 6.396], [4.388, 1.335, 2.272], [8.805, 6.584, 1.118], [4.05, 5.072, 4.454], [8.552, 1.114, 3.362], [5.017, 3.13, 7.53], [5.158, 1.702, 9.379], [3.129, 9.225, 7.416], [6.17, 3.794, 1.552], [5.841, 0.363, 0.107], [1.628, 2.778, 1.009], [3.261, 1.63, 5.819], [5.535, 6.331, 7.735], [5.708, 5.457, 3.176], [0.49, 6.934, 4.954], [1.629, 0.0, 2.585], [1.482, 8.136, 3.017], [7.503, 0.53, 4.108], [8.616, 2.855, 0.643], [3.468, 1.449, 3.373], [2.99, 9.13, 8.873], [8.242, 0.529, 7.786], [8.117, 0.272, 5.459], [7.683, 3.912, 6.0], [7.587, 9.019, 6.683], [2.819, 4.891, 8.033], [5.054, 4.508, 2.229], [9.331, 0.175, 8.495], [5.299, 0.524, 6.281], [7.829, 1.954, 7.812], [4.618, 1.935, 7.984], [2.712, 1.966, 0.606], [6.237, 0.007, 1.398], [5.277, 0.924, 4.908], [7.749, 6.019, 4.138], [2.277, 8.45, 6.578], [7.991, 2.534, 6.538], [5.974, 5.241, 8.522], [8.951, 4.517, 5.493], [8.518, 1.662, 5.565], [8.545, 3.633, 1.894], [3.529, 6.948, 0.543], [0.535, 4.584, 6.554], [6.133, 0.621, 3.83], [7.57, 2.627, 9.176], [0.653, 6.45, 0.633], [1.598, 5.273, 0.725], [4.093, 5.271, 5.936], [6.174, 9.247, 7.026], [1.771, 4.686, 5.958], [0.41, 4.699, 7.917], [0.04, 7.43, 6.162], [5.077, 4.209, 3.739], [5.711, 3.908, 8.48], [1.484, 4.029, 1.811], [1.93, 1.883, 5.71], [7.298, 4.145, 2.255], [0.547, 8.32, 8.34], [5.842, 8.837, 8.394], [0.334, 4.499, 4.049], [2.703, 4.278, 2.543], [7.944, 7.681, 0.846], [7.116, 7.077, 5.04], [1.578, 7.672, 4.381], [2.477, 8.317, 5.195], [5.659, 0.723, 2.502], [4.902, 7.093, 0.458], [5.582, 6.931, 5.199], [6.174, 3.033, 0.209], [2.574, 7.809, 9.369], [4.072, 1.768, 1.015], [5.075, 6.13, 6.376], [7.078, 8.272, 1.696], [5.512, 7.532, 8.601], [1.245, 7.539, 9.313], [0.967, 8.015, 7.01], [9.099, 5.769, 4.503], [7.099, 5.284, 3.206], [3.04, 5.709, 1.01]], "H": [[3.703, 4.993, 8.618], [8.505, 5.88, 1.85], [3.309, 8.801, 4.716], [5.482, 6.486, 1.126], [1.058, 7.45, 2.311], [1.3, 2.004, 6.584], [7.627, 6.849, 7.235], [8.683, 1.087, 2.296], [9.018, 9.12, 5.199], [7.232, 7.982, 4.449], [6.577, 5.53, 9.374], [7.027, 7.899, 2.704], [4.286, 7.126, 3.403], [6.915, 3.815, 5.243], [8.025, 8.104, 9.271], [4.835, 3.438, 6.522], [5.201, 7.934, 5.348], [7.295, 4.56, 6.781], [5.601, 3.334, 4.079], [3.955, 9.309, 9.337], [1.401, 0.148, 1.543], [8.855, 4.742, 8.405]]}}, "structure_relaxed_by_dft": {"cubic_cell_side_angstrom": 9.405, "positions_angstrom": {"C": [[4.011, 1.467, 4.64], [4.005, 0.953, 6.958], [2.077, 1.132, 3.36], [0.46, 2.265, 0.41], [0.742, 1.068, 9.148], [2.141, 0.872, 9.261], [1.319, 1.706, 4.447], [4.848, 6.367, 3.936], [9.348, 1.79, 4.342], [0.237, 3.973, 2.629], [2.969, 4.883, 6.676], [1.612, 4.837, 8.673], [3.733, 4.732, 1.714], [2.794, 4.611, 3.858], [1.681, 4.556, 4.603], [7.951, 7.508, 6.377], [4.36, 1.246, 2.254], [8.812, 6.542, 1.097], [4.062, 5.076, 4.449], [8.507, 1.159, 3.358], [5.018, 3.115, 7.517], [5.166, 1.69, 9.386], [3.152, 9.191, 7.422], [6.176, 3.784, 1.552], [5.855, 0.353, 0.097], [1.622, 2.766, 0.989], [3.257, 1.614, 5.821], [5.52, 6.342, 7.724], [5.713, 5.447, 3.173], [0.503, 6.975, 4.952], [1.547, 9.402, 2.58], [1.489, 8.117, 3.014], [7.514, 0.527, 4.079], [8.607, 2.847, 0.641], [3.444, 1.374, 3.361], [2.984, 9.118, 8.877], [8.179, 0.538, 7.808], [8.122, 0.342, 5.462], [7.681, 3.992, 6.048], [7.576, 9.052, 6.668], [2.837, 4.877, 8.047], [5.058, 4.491, 2.234], [9.271, 0.147, 8.523], [5.294, 0.522, 6.268], [7.792, 1.952, 7.813], [4.622, 1.913, 7.981], [2.698, 1.944, 0.589], [6.27, 9.391, 1.388], [5.274, 0.918, 4.892], [7.762, 6.05, 4.109], [2.343, 8.378, 6.603], [7.96, 2.581, 6.523], [5.922, 5.243, 8.53], [8.956, 4.552, 5.488], [8.518, 1.763, 5.562], [8.545, 3.62, 1.896], [3.556, 6.926, 0.54], [0.55, 4.599, 6.565], [6.13, 0.59, 3.808], [7.569, 2.634, 9.161], [0.674, 6.435, 0.639], [1.615, 5.262, 0.739], [4.113, 5.271, 5.934], [6.164, 9.241, 7.009], [1.792, 4.69, 5.973], [0.419, 4.722, 7.925], [0.044, 7.494, 6.138], [5.082, 4.186, 3.741], [5.66, 3.904, 8.49], [1.484, 4.019, 1.798], [1.936, 1.89, 5.723], [7.305, 4.145, 2.255], [0.525, 8.286, 8.35], [5.848, 8.834, 8.383], [0.32, 4.499, 4.069], [2.701, 4.278, 2.546], [7.938, 7.626, 0.795], [7.127, 7.109, 5.017], [1.64, 7.658, 4.38], [2.543, 8.256, 5.215], [5.656, 0.665, 2.49], [4.92, 7.066, 0.449], [5.583, 6.947, 5.181], [6.164, 3.028, 0.203], [2.599, 7.78, 9.348], [4.067, 1.736, 1.022], [5.092, 6.143, 6.357], [7.164, 8.294, 1.676], [5.506, 7.54, 8.582], [1.276, 7.532, 9.328], [0.989, 8.024, 7.037], [9.107, 5.798, 4.509], [7.111, 5.299, 3.188], [3.057, 5.701, 1.03]], "H": [[3.72, 4.971, 8.637], [8.506, 5.85, 1.842], [3.393, 8.736, 4.758], [5.53, 6.514, 1.144], [1.011, 7.425, 2.343], [1.308, 2.024, 6.6], [7.657, 6.876, 7.219], [8.555, 1.268, 2.287], [9.043, 9.205, 5.247], [7.221, 8.019, 4.428], [6.538, 5.522, 9.379], [7.229, 8.004, 2.711], [4.304, 7.122, 3.365], [6.856, 3.976, 5.343], [7.911, 7.938, 9.172], [4.843, 3.414, 6.502], [5.198, 7.95, 5.328], [7.378, 4.627, 6.882], [5.598, 3.307, 4.1], [3.939, 9.307, 9.345], [1.194, 0.16, 1.569], [8.861, 4.763, 8.417]]}}, "run_times": ["melt and quenches on learned NEPs in LAMMPS, and an anneal on PET-MAD-S 1.6, 6 runs (115 to 116 atoms): 3,444 to 6,190 s each on 4 vCPUs (AMD EPYC, Intel Xeon).", "r²SCAN+rVV10 relaxation in VASP, 4 runs (116 atoms): 266 to 360 s each on 16 vCPUs (AMD EPYC, Intel Xeon).", "a step, with no result, 2 runs: 48 to 1,478 s each on 16 vCPUs (Intel Xeon).", "r²SCAN+rVV10 elastic constants in VASP, 4 runs (116 atoms): 489 to 666 s each on 16 vCPUs (AMD EPYC, Intel Xeon).", "HSE06 levels in VASP, 2 runs (116 atoms): 42 to 79 s each on 16 vCPUs (AMD EPYC, Intel Xeon).", "r²SCAN optical spectrum in VASP, 2 runs (116 atoms): 309 to 329 s each on 16 vCPUs (AMD EPYC)."]}